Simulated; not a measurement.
{"formula": "Cr2AlB2", "space_group": "Cmmm", "property": "altermagnetism and spin splitting", "method": {"name": "r²SCAN", "program": "dft", "known_error": "Its classing of a given order agreed with a second analysis for all 137 antiferromagnets in our tests, so it is as sure as the calculated order and structure."}, "notes": ["In the calculated order, spins are opposed in half of the Cr–Cr pairs at 2.68 Å and in all at 2.92 Å. The real crystal's pattern can be another.", "The remaining notes are on the crystal's structure and ground state.", "r²SCAN can give a metal moments that are too large, or that the real one lacks, and can choose the wrong order."], "values": {"is_altermagnet": false}, "structure": {"cell": {"a": 2.917, "b": 10.999, "c": 2.928}, "sites": [["Cr", "4i", 0, 0.1478, 0], ["Al", "2c", 0.5, 0, 0.5], ["B", "4j", 0, 0.2945, 0.5]], "relaxed_in": "r²SCAN", "starting_structure": "a calculated one from the Materials Project"}, "ground_state": {"method": "r²SCAN", "program": "dft", "energy_above_hull_meV_per_atom": 0, "magnetic_order": "antiferromagnetic"}, "notes_on_the_results": {"notes": ["It isn't an altermagnet, since a translation takes one spin's atoms to the other's, which makes the two spins' bands the same at every k-point. None of the orders that were searched is one."]}}